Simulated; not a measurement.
{"formula": "FeRh2Pd", "space_group": "R-3m", "property": "orbital make-up of the electronic states", "method": {"name": "r²SCAN, with Löwdin's projections of the states", "program": "our DFT code", "known_error": "In our tests on 61 crystals, our DFT code and VASP agreed within 0.05 eV on a centre and 1 point on a share nine times in ten, but another choice of orbitals often changes a share by 10 to 60% of itself, and typically moves a centre by 0.1 eV, or by 0.3 for an early metal's d and 0.7 for a metal's p."}, "notes": ["Our DFT code projects the states on free atoms' orbitals, made orthogonal by Löwdin's method, and our own script averages over energy, so counts and shares are approximate.", "A shell's centre is the mean energy of the middle 80% of its filled states, over all its element's atoms, and its marks are the means around their 10% and 90% points. Its count includes its share of the bonds, so a formally empty shell has one too.", "Energies are from the Fermi level, and states are counted down to −12 eV. A shell may have gaps between its marks, so its centre is a mean and needn't be a level. Weight in a distant band can pull a mark far out, and the centre too.", "Densities of states are of both spins, and are converged to about 5%, except beside narrow peaks and in dips. Those at the Fermi level are averaged over about 0.1 eV, so beside a steep edge they take in its tail.", "The rest of the states lies in shells that aren't named, such as most elements' outer s, or in no orbital, as between the atoms. Most metals' empty p shells aren't projected on, so their neighbours' counts and shares take in part of that weight.", "The remaining notes are on the crystal's structure and ground state.", "r²SCAN puts the magnetic metals Cr, Fe and Co too low in energy beside many of their compounds, so one that has been made can seem unstable, most of all where that element is among its competing phases.", "r²SCAN can give a metal moments that are too large, or that the real one lacks, and can choose the wrong order."], "values": {"filled_shells": {"Fe 3d": {"electrons_per_atom": 6.5, "centre_eV": -3.44, "lower_mark_eV": -5.4, "upper_mark_eV": -1.0}, "Rh 4d": {"electrons_per_atom": 8.3, "centre_eV": -2.69, "lower_mark_eV": -5.0, "upper_mark_eV": -0.5}, "Pd 4d": {"electrons_per_atom": 9.3, "centre_eV": -2.77, "lower_mark_eV": -4.8, "upper_mark_eV": -0.6}}, "states_at_the_fermi_level_per_eV_per_atom": 1.3, "mean_states_per_eV_per_atom_in_ranges_from_the_fermi_level": {"−1.5 to 0 eV": 1.44, "−0.3 to 0 eV": 1.44, "0 to 0.3 eV": 1.03, "0 to 1.5 eV": 0.8}, "shares_at_the_fermi_level_percent": {"Rh 4d": 54, "Pd 4d": 27, "Fe 3d": 13, "the rest": 6}, "states_at_the_fermi_level_per_eV_per_atom_of_its_element": {"Fe 3d": 0.69, "Rh 4d": 1.41, "Pd 4d": 1.38}}, "structure": {"cell": {"a": 2.721, "c": 25.948}, "sites": [["Fe", "3a", 0, 0, 0], ["Rh", "6c", 0, 0, 0.2557], ["Pd", "3b", 0, 0, 0.5]], "relaxed_in": "r²SCAN", "starting_structure": "a calculated one from the Alexandria database"}, "ground_state": {"method": "r²SCAN", "program": "our DFT code", "energy_above_hull_meV_per_atom": 111, "magnetic_order": "ferromagnetic"}, "notes_on_the_results": {"notes": ["Within 1.5 eV of the Fermi level the density of states, per eV and atom and averaged over about 0.1 eV, is highest (1.80) at −1.30 eV. Within 1.5 eV of the Fermi level it is lowest (0.56) at +0.80 eV."]}, "run_times": {"this_property": ["Our DFT code, r²SCAN single point with density of states, 2 runs (4 atoms, 28×28×28 k-mesh for the density of states, spin-polarised): 78 s (15×15×15 k-mesh) and 2.0 min (23×23×23 k-mesh) on 16 vCPUs (AMD EPYC)."]}}